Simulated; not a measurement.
{"formula": "MgPd12In3", "space_group": "P4/mmm", "property": "orbital make-up of the electronic states", "method": {"name": "r²SCAN, with Löwdin's projections of the states", "program": "our DFT code", "known_error": "In our tests on 61 crystals, our DFT code and VASP agreed within 0.05 eV on a centre and 1 point on a share nine times in ten, but another choice of orbitals often changes a share by 10 to 60% of itself, and typically moves a centre by 0.1 eV, or by 0.3 for an early metal's d and 0.7 for a metal's p."}, "notes": ["Our DFT code projects the states on free atoms' orbitals, made orthogonal by Löwdin's method, and our own script averages over energy, so counts and shares are approximate.", "A shell's centre is the mean energy of the middle 80% of its filled states, over all its element's atoms, and its marks are the means around their 10% and 90% points. Its count includes its share of the bonds, so a formally empty shell has one too.", "Energies are from the Fermi level, and states are counted down to −12 eV, or −17 for In 5s and In 5p. A shell may have gaps between its marks, so its centre is a mean and needn't be a level. Weight in a distant band can pull a mark far out, and the centre too.", "Densities of states are of both spins, and are converged to about 5%, except beside narrow peaks and in dips. Those at the Fermi level are averaged over about 0.1 eV, so beside a steep edge they take in its tail.", "The rest of the states lies in shells that aren't named, such as most elements' outer s, or in no orbital, as between the atoms. Most metals' empty p shells aren't projected on, so their neighbours' counts and shares take in part of that weight.", "These states are calculated without spin–orbit coupling, which would split In 5p."], "values": {"filled_shells": {"Pd 4d": {"electrons_per_atom": 9.4, "centre_eV": -2.49, "lower_mark_eV": -4.2, "upper_mark_eV": -0.8}, "In 5s": {"electrons_per_atom": 1.1, "centre_eV": -5.96, "lower_mark_eV": -7.8, "upper_mark_eV": -0.6}, "In 5p": {"electrons_per_atom": 1.9, "centre_eV": -3.62, "lower_mark_eV": -5.6, "upper_mark_eV": -1.1}}, "states_at_the_fermi_level_per_eV_per_atom": 0.78, "mean_states_per_eV_per_atom_in_ranges_from_the_fermi_level": {"−1.5 to 0 eV": 1.37, "−0.3 to 0 eV": 1.09, "0 to 0.3 eV": 0.52, "0 to 1.5 eV": 0.26}, "shares_at_the_fermi_level_percent": {"Pd 4d": 77, "In 5s": 5, "In 5p": 4, "the rest": 14}, "states_at_the_fermi_level_per_eV_per_atom_of_its_element": {"Pd 4d": 0.81, "In 5s": 0.2, "In 5p": 0.16}}, "structure": {"cell": {"a": 3.989, "c": 15.871}, "sites": [["Mg", "1a", 0, 0, 0], ["Pd", "1c", 0.5, 0.5, 0], ["Pd", "1d", 0.5, 0.5, 0.5], ["Pd", "2h", 0.5, 0.5, 0.2472], ["Pd", "4i", 0, 0.5, 0.1217], ["Pd", "4i", 0, 0.5, 0.3735], ["In", "1b", 0, 0, 0.5], ["In", "2g", 0, 0, 0.2473]], "relaxed_in": "r²SCAN", "starting_structure": "a calculated one from the Alexandria database"}, "ground_state": {"method": "r²SCAN", "program": "our DFT code", "energy_above_hull_meV_per_atom": 28, "magnetic_order": "none"}, "notes_on_the_results": {"notes": ["Within 1.5 eV of the Fermi level the density of states, per eV and atom and averaged over about 0.1 eV, is highest (2.90) at the lower end of that range. Within 1.5 eV of the Fermi level it is lowest (0.16) at +0.80 eV."]}, "run_times": {"this_property": ["Our DFT code, r²SCAN single point with density of states (16 atoms, 243 k-points, 1,445-point k-mesh for the density of states): 24 s on 16 vCPUs (AMD EPYC)."]}}